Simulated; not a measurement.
{"material": "amorphous SiO₂/largely crystalline HfO₂ with an oxide layer of 75% Ag and 25% C", "family": "dipole layers between amorphous silica and largely crystalline hafnia", "design": {"dopant": "C", "codopant": "Ag", "share": 75}, "added_cations_1e14_per_cm2": {"Ag": 5.44, "C": 1.81}, "method": "Learned potentials made this structure. NEP89 quenched the two films, and PET-MAD relaxed them, and then, with every mass set to 25 u, melted the middle of the stack at 5000 K, held it at 3200 K for 4.5 ps, cooled it to 1400 K in 9 ps and then to 100 K, and relaxed it. r²SCAN at 500 eV (PAW, Γ point, dipole correction) then relaxed it for up to 12 steps, towards 0.12 eV/Å. Atoms tagged 0 stayed where the potentials put them, and those tagged 2 moved as one body. The undoped stacks' and crystalline oxides' values were calculated beforehand in the DFT code, with the same PAW files. A threshold shift is the vacuum step of a blank, which is the same stack with a layer of HfO₂, less this stack's. In trials with C alone, no chain of bonds joined the silica to the hafnia in 12 of 16 cells. The shift of such a cell is that of two separate faces with the oxide between them, and not of a bonded gate stack. About half of the carbon was free CO₂.", "check_against_measurements": "This method missed its check: for six elements, differences between mean shifts were 0.32 V off, where 0.25 was allowed and predicting no change gives 0.44. That supports a large change's direction, and not its size. The other quantities are unchecked. No measured shift was compared for Ag. No measured shift was compared for C.", "limits": "There is no silicon channel, gate metal or fixed charge, and the layer was put at the interface by hand. The potentials have no explicit long-range electrostatics. PET-MAD's energies favour large dipoles more than r²SCAN's do, so it probably exaggerates differences between layers. The slab's free faces can set its gap. The melt's height is fixed by an assumed volume for each oxide, which the added thickness mostly repeats.", "note": "This is one small glass. Its step scatters from glass to glass by 0.6 to 1.2 V, depending on the layer, so only the mean of many is a prediction. A state's shares are as the DFT code divides it among the atoms, and another division would give other shares.", "zero_of_the_shifts": "The blank only adds HfO₂ to HfO₂, which should shift nothing, yet its vacuum step lies 0.26 ± 0.05 V from that of the stack with no layer, for an unknown cause. So the zero of these shifts is unsure by about that much, and those from the blank were mostly more negative than the measured ones.", "threshold_shift_of_all_cells_V": {"mean": -0.906, "standard_error": 0.093, "cells": 125, "mean_from_the_stack_with_no_layer": -0.631}, "r2SCAN": {"vacuum_step_hafnia_less_silica_eV": -2.214, "slab_gap_eV": 2.091, "highest_filled_state_shares": {"Si": 0.02, "O": 0.46, "Hf": 0.01, "C": 0.0, "Ag": 0.51}, "lowest_empty_state_shares": {"Si": 0.02, "O": 0.34, "Hf": 0.03, "C": 0.0, "Ag": 0.61}, "threshold_shift_V": -0.188, "largest_force_left_eV_per_angstrom": 0.167, "dopants": {"Ag": {"effective_coordination_number": 2.68, "oxygen_bond_angstrom": 2.215, "share_of_its_oxygens_on_Si": 0.31, "share_of_its_oxygens_on_Hf": 0.77}, "C": {"effective_coordination_number": 2.45, "oxygen_bond_angstrom": 1.224, "share_of_its_oxygens_on_Si": 0.0, "share_of_its_oxygens_on_Hf": 0.6}}, "Si_O_Si_bridges": 45, "oxygens_on_one_Si": 6, "O_O_bonds": 0}, "structure_from_the_learned_potentials": {"cell_angstrom": [10.5, 10.5, 29.0], "elements": "Si O O O O O Si Si Si O O Si O O O O Si O Si O O Si Si O O O Si O O Si O O Si Si O Si O Si O O Si Si Si O O O O O Si O O O O O O O O O Si O O O Si O Si O Si O O O Si O Hf Hf Hf O O O O O O O O O O O O Hf Hf Hf O O Hf Hf Hf O Hf Hf O Hf Hf O O O O O Hf O O O Hf Hf O Hf O O O Hf O Hf O O O O O O O O Hf O O O O O O Hf Hf Hf O Hf O O O O O C O C Ag O O Ag Ag Ag Ag Ag O O O", "tags": "111000101110100101011000000101000111100011001001010100101011011010010101222211222112211111121122212121211122111121112212211112222212212122211122111111111111111", "positions_angstrom": [[9.295, 5.28, 11.461], [9.056, 5.343, 9.871], [8.636, 0.196, 11.914], [1.648, 9.165, 5.635], [3.771, 7.743, 5.257], [7.476, 1.032, 5.898], [0.601, 3.058, 12.662], [8.667, 5.42, 8.311], [7.327, 3.879, 13.133], [0.253, 9.216, 12.297], [7.354, 2.37, 12.553], [5.131, 8.196, 6.044], [9.661, 7.798, 14.283], [7.151, 5.95, 8.191], [3.136, 3.356, 7.2], [3.889, 0.796, 13.063], [9.757, 3.975, 6.288], [10.099, 6.585, 12.007], [4.71, 3.02, 7.172], [4.579, 6.727, 12.528], [2.059, 4.338, 9.372], [0.182, 9.459, 6.251], [2.316, 7.725, 5.953], [6.136, 0.165, 7.92], [9.752, 8.157, 5.913], [8.655, 4.036, 7.477], [6.038, 0.501, 6.36], [2.373, 6.28, 11.208], [9.465, 2.635, 5.483], [2.572, 4.661, 10.88], [4.958, 1.707, 6.234], [1.26, 6.576, 5.534], [10.224, 6.617, 6.098], [3.556, 7.451, 11.426], [0.627, 3.417, 14.201], [7.26, 0.989, 11.709], [1.708, 7.416, 13.559], [5.891, 5.716, 7.202], [1.317, 1.88, 8.502], [0.708, 3.971, 7.006], [5.64, 1.206, 9.214], [4.53, 5.041, 12.731], [0.189, 0.71, 8.66], [9.818, 6.382, 7.67], [3.672, 9.019, 11.906], [0.458, 9.828, 7.826], [9.933, 0.17, 5.535], [6.96, 1.376, 10.15], [9.016, 1.282, 6.251], [1.936, 3.567, 11.875], [6.062, 6.858, 6.028], [0.052, 0.299, 10.183], [9.345, 1.273, 7.872], [4.539, 5.926, 8.094], [3.926, 7.688, 9.893], [2.402, 7.455, 7.563], [3.705, 8.928, 15.078], [9.585, 5.311, 5.36], [10.244, 0.157, 11.761], [4.168, 4.478, 11.244], [4.741, 8.423, 7.615], [0.422, 1.436, 12.482], [0.201, 7.747, 13.041], [5.104, 2.772, 8.716], [4.483, 10.459, 11.8], [5.697, 9.625, 5.537], [1.774, 3.389, 8.071], [9.962, 3.847, 11.8], [5.662, 4.224, 6.602], [7.847, 5.114, 12.192], [3.788, 7.325, 8.37], [4.496, 0.549, 10.236], [4.354, 4.559, 23.303], [7.854, 9.812, 23.322], [6.104, 1.895, 22.207], [7.854, 0.78, 21.929], [2.636, 7.778, 19.922], [8.297, 8.77, 8.673], [6.106, 8.517, 23.691], [4.355, 3.306, 21.719], [7.858, 8.561, 21.736], [5.781, 4.272, 13.33], [0.789, 7.509, 18.024], [6.102, 5.707, 23.736], [6.101, 0.461, 23.743], [6.301, 9.845, 19.337], [5.648, 0.547, 16.234], [2.396, 6.336, 18.136], [4.597, 8.612, 19.622], [3.317, 7.004, 14.672], [6.171, 7.452, 20.156], [4.354, 0.779, 21.921], [7.746, 3.323, 19.623], [9.646, 0.642, 18.593], [4.354, 9.814, 23.318], [0.854, 0.78, 21.922], [0.854, 4.561, 23.309], [5.79, 0.919, 18.168], [4.356, 8.559, 21.735], [4.093, 0.285, 15.015], [7.853, 4.559, 23.307], [6.758, 7.364, 17.516], [2.604, 0.463, 23.739], [8.682, 9.507, 17.845], [9.489, 9.905, 20.139], [9.32, 4.478, 19.264], [2.606, 7.149, 22.216], [9.601, 3.267, 23.682], [7.818, 1.817, 18.109], [9.58, 2.085, 20.111], [4.486, 3.614, 19.632], [0.644, 8.591, 19.649], [9.607, 8.52, 23.692], [7.904, 8.552, 19.543], [6.23, 4.478, 19.176], [2.728, 1.204, 16.116], [7.855, 6.035, 21.923], [9.603, 1.898, 22.211], [5.307, 6.78, 15.906], [9.606, 7.15, 22.217], [2.606, 5.708, 23.736], [3.938, 10.327, 18.648], [1.076, 10.26, 18.59], [9.517, 7.347, 20.068], [2.49, 2.322, 19.937], [2.605, 3.268, 23.674], [0.85, 3.307, 21.725], [9.605, 0.463, 23.743], [2.604, 1.896, 22.205], [7.854, 3.308, 21.722], [2.537, 6.199, 16.205], [9.604, 5.708, 23.737], [0.856, 6.032, 21.923], [1.161, 4.748, 18.069], [0.854, 8.558, 21.735], [2.499, 1.206, 18.124], [0.854, 9.814, 23.318], [6.105, 7.15, 22.215], [6.103, 3.265, 23.676], [0.618, 3.503, 19.502], [6.052, 2.032, 20.093], [6.853, 8.185, 10.386], [4.356, 6.032, 21.918], [2.604, 8.52, 23.689], [3.285, 5.104, 19.462], [5.583, 7.16, 17.065], [4.33, 2.377, 18.039], [7.568, 8.48, 9.524], [9.698, 8.286, 16.347], [4.526, 7.409, 17.91], [6.088, 10.458, 12.187], [2.807, 3.201, 15.029], [8.054, 2.879, 16.296], [8.683, 5.937, 17.706], [0.392, 4.38, 16.078], [8.851, 5.927, 14.742], [8.091, 3.971, 14.554], [0.571, 2.129, 18.006], [3.466, 5.03, 13.933]]}, "structure_after_r2SCAN": {"cell_angstrom": [10.5, 10.5, 29.0], "elements": "Si O O O O O Si Si Si O O Si O O O O Si O Si O O Si Si O O O Si O O Si O O Si Si O Si O Si O O Si Si Si O O O O O Si O O O O O O O O O Si O O O Si O Si O Si O O O Si O Hf Hf Hf O O O O O O O O O O O O Hf Hf Hf O O Hf Hf Hf O Hf Hf O Hf Hf O O O O O Hf O O O Hf Hf O Hf O O O Hf O Hf O O O O O O O O Hf O O O O O O Hf Hf Hf O Hf O O O O O C O C Ag O O Ag Ag Ag Ag Ag O O O", "tags": "111000101110100101011000000101000111100011001001010100101011011010010101222211222112211111121122212121211122111121112212211112222212212122211122111111111111111", "positions_angstrom": [[8.906, 5.29, 11.458], [9.041, 5.269, 9.861], [8.373, 0.388, 12.004], [1.648, 9.165, 5.635], [3.771, 7.743, 5.257], [7.476, 1.032, 5.898], [0.276, 3.161, 12.695], [8.667, 5.42, 8.311], [6.902, 3.994, 13.022], [-0.12, 9.306, 12.233], [6.815, 2.459, 12.543], [5.131, 8.196, 6.044], [9.014, 8.067, 14.137], [7.151, 5.95, 8.191], [3.136, 3.356, 7.2], [3.436, 0.908, 12.849], [9.757, 3.975, 6.288], [9.572, 6.665, 12.005], [4.71, 3.02, 7.172], [4.155, 6.862, 12.605], [1.983, 4.412, 9.312], [0.182, 9.459, 6.251], [2.316, 7.725, 5.953], [6.136, 0.165, 7.92], [9.752, 8.157, 5.913], [8.655, 4.036, 7.477], [6.038, 0.501, 6.36], [2.062, 6.448, 11.101], [9.465, 2.635, 5.483], [2.265, 4.812, 10.847], [4.958, 1.707, 6.234], [1.26, 6.576, 5.534], [10.224, 6.617, 6.098], [3.294, 7.543, 11.358], [0.46, 3.478, 14.227], [6.94, 1.054, 11.746], [1.082, 7.431, 13.543], [5.891, 5.716, 7.202], [1.317, 1.88, 8.502], [0.708, 3.971, 7.006], [5.556, 1.192, 9.173], [4.134, 5.186, 12.827], [0.189, 0.71, 8.66], [9.818, 6.382, 7.67], [3.312, 9.125, 11.74], [0.458, 9.828, 7.826], [9.933, 0.17, 5.535], [6.822, 1.355, 10.16], [9.016, 1.282, 6.251], [1.438, 3.796, 11.755], [6.062, 6.858, 6.028], [-0.129, 0.384, 10.18], [9.345, 1.273, 7.872], [4.539, 5.926, 8.094], [3.948, 7.602, 9.913], [2.402, 7.455, 7.563], [3.037, 9.042, 14.909], [9.585, 5.311, 5.36], [9.965, 0.288, 11.741], [3.807, 4.584, 11.356], [4.741, 8.423, 7.615], [0.182, 1.536, 12.482], [-0.359, 7.874, 12.987], [5.104, 2.772, 8.716], [4.173, 10.543, 11.688], [5.697, 9.625, 5.537], [1.774, 3.389, 8.071], [9.466, 3.888, 12.047], [5.662, 4.224, 6.602], [7.349, 5.131, 11.93], [3.788, 7.325, 8.37], [4.328, 0.57, 10.112], [3.109, 4.922, 23.066], [6.609, 10.175, 23.084], [4.859, 2.258, 21.969], [6.609, 1.143, 21.691], [1.424, 8.15, 19.674], [8.313, 8.784, 8.755], [4.861, 8.88, 23.453], [3.11, 3.669, 21.481], [6.613, 8.924, 21.498], [5.421, 4.489, 13.438], [-0.389, 7.793, 17.794], [4.857, 6.07, 23.498], [4.856, 0.824, 23.505], [5.114, 10.197, 19.089], [4.578, 0.897, 16.042], [1.245, 6.652, 17.973], [3.385, 9.012, 19.417], [2.666, 7.086, 14.65], [4.93, 7.827, 19.955], [3.109, 1.142, 21.684], [6.523, 3.725, 19.378], [8.422, 0.98, 18.332], [3.108, 10.176, 23.081], [-0.391, 1.143, 21.684], [-0.391, 4.924, 23.071], [4.587, 1.289, 17.967], [3.111, 8.922, 21.497], [3.134, 0.43, 14.792], [6.608, 4.922, 23.069], [5.777, 7.744, 17.523], [1.359, 0.826, 23.502], [7.473, 9.878, 17.527], [8.25, 10.227, 19.843], [8.117, 4.812, 19.028], [1.361, 7.512, 21.978], [8.356, 3.63, 23.444], [6.579, 2.201, 17.895], [8.353, 2.412, 19.873], [3.238, 3.938, 19.392], [-0.583, 8.923, 19.389], [8.362, 8.883, 23.454], [6.658, 8.84, 19.26], [4.974, 4.821, 18.947], [1.659, 1.19, 15.898], [6.61, 6.398, 21.686], [8.358, 2.261, 21.973], [4.484, 6.858, 15.956], [8.36, 7.513, 21.979], [1.361, 6.071, 23.499], [2.741, 10.728, 18.492], [-0.146, 10.578, 18.332], [8.29, 7.684, 19.823], [1.277, 2.658, 19.693], [1.36, 3.631, 23.436], [-0.396, 3.67, 21.487], [8.36, 0.826, 23.506], [1.359, 2.259, 21.967], [6.608, 3.67, 21.484], [1.711, 6.336, 16.134], [8.359, 6.071, 23.499], [-0.389, 6.395, 21.685], [-0.002, 5.086, 17.93], [-0.391, 8.921, 21.497], [1.271, 1.49, 17.813], [-0.391, 10.177, 23.08], [4.86, 7.513, 21.977], [4.858, 3.628, 23.438], [-0.599, 3.792, 19.294], [4.791, 2.394, 19.848], [6.858, 8.249, 10.482], [3.11, 6.395, 21.68], [1.359, 8.883, 23.451], [2.099, 5.482, 19.337], [4.627, 7.452, 17.05], [3.082, 2.76, 17.722], [7.578, 8.519, 9.611], [8.205, 8.929, 15.822], [3.51, 7.83, 17.716], [5.753, 10.517, 12.174], [2.394, 3.558, 15.485], [7.115, 3.204, 16.114], [8.195, 6.407, 17.388], [-0.435, 4.472, 15.874], [8.238, 6.178, 14.586], [7.774, 4.119, 14.387], [-0.636, 2.456, 17.745], [3.024, 5.142, 13.979]]}, "run_times": ["melt and quench of 2 cells with the learned potential PET-MAD, 64 runs (159 atoms): 2,135 to 7,452 s each on 4 vCPUs (AMD EPYC, Intel Xeon).", "r²SCAN relaxation, 126 runs (159 atoms): 114 to 886 s each on 16 vCPUs (AMD EPYC, Intel Xeon).", "HSE06 single point, 4 runs (159 atoms): 567 to 666 s each on 16 vCPUs (AMD EPYC, Intel Xeon)."]}